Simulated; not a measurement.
{"formula": "Ba2HfSe3S", "space_group": "Immm", "property": "infrared spectrum", "method": {"name": "r²SCAN+rVV10, from the harmonic vibrations at Γ and the Born charges, with the response to a field in r²SCAN", "program": "dft", "known_error": "In our tests of r²SCAN on 200 measured infrared and Raman lines of 41 crystals, half of the frequencies were within 1.6% and nine in ten within 7%, soft ones worst, but no intensity was compared with a measurement."}, "notes": ["By symmetry, the optical modes are 2Ag + 2B2g + 2B3g, seen in Raman spectra alone; and 4B1u + 4B2u + 4B3u, seen in infrared spectra alone.", "Only a few kinds of bond are examined in naming a mode's motion, so it may also stretch others.", "The lines are at their harmonic, transverse frequencies. Stability away from Γ wasn't calculated. Intensities are areas, averaged over directions and for a mole of the formula as it's written. A relative one has the largest as 100, and is null where symmetry forbids the line. Brackets give the direction of the field that is absorbed. Only the main shares of the kinetic energy are given.", "The values leave out spin–orbit coupling."], "caution": "The crystal's structure or ground state is in some doubt; see the notes after the results.", "values": {"infrared_active_lines": 12, "strongest_line_cm-1": 344, "its_intensity_km_per_mol": 1295, "total_intensity_km_per_mol": 3752, "highest_polar_longitudinal_frequency_cm-1": 411, "lines": [{"frequency_cm-1": 50, "symmetry": "B3u (∥ a)", "relative_intensity": 2, "raman_active": false, "kinetic_energy": "Hf 48%, Ba 26%, Se 24%"}, {"frequency_cm-1": 51, "symmetry": "B3g", "relative_intensity": null, "raman_active": true, "kinetic_energy": "Ba 99%"}, {"frequency_cm-1": 58, "symmetry": "B2u (∥ b)", "relative_intensity": 7, "raman_active": false, "kinetic_energy": "Ba 59%, Se 24%, Hf 16%"}, {"frequency_cm-1": 62, "symmetry": "B2u (∥ b)", "relative_intensity": 7, "raman_active": false, "kinetic_energy": "Se 61%, Hf 30%"}, {"frequency_cm-1": 64, "symmetry": "B3u (∥ a)", "relative_intensity": 24, "raman_active": false, "kinetic_energy": "Se 74%, Hf 22%"}, {"frequency_cm-1": 64, "symmetry": "B2g", "relative_intensity": null, "raman_active": true, "kinetic_energy": "Ba 97%"}, {"frequency_cm-1": 86, "symmetry": "B2g", "relative_intensity": null, "raman_active": true, "kinetic_energy": "Se 97%"}, {"frequency_cm-1": 87, "symmetry": "B3g", "relative_intensity": null, "raman_active": true, "kinetic_energy": "Se 99%"}, {"frequency_cm-1": 92, "symmetry": "B1u (∥ c)", "relative_intensity": 0, "raman_active": false, "kinetic_energy": "Hf 45%, Ba 24%, Se 23%"}, {"frequency_cm-1": 98, "symmetry": "B3u (∥ a)", "relative_intensity": 18, "raman_active": false, "kinetic_energy": "Se 66%, Ba 32%"}, {"frequency_cm-1": 101, "symmetry": "B2u (∥ b)", "relative_intensity": 46, "raman_active": false, "kinetic_energy": "S 77%, Hf 17%"}, {"frequency_cm-1": 107, "symmetry": "Ag", "relative_intensity": null, "raman_active": true, "kinetic_energy": "Ba 100%"}, {"frequency_cm-1": 110, "symmetry": "B1u (∥ c)", "relative_intensity": 9, "raman_active": false, "kinetic_energy": "Se 63%, Ba 34%"}, {"frequency_cm-1": 131, "symmetry": "B1u (∥ c)", "relative_intensity": 41, "raman_active": false, "kinetic_energy": "S 50%, Hf 27%, Se 20%", "motion": "stretches Hf–Se"}, {"frequency_cm-1": 184, "symmetry": "B1u (∥ c)", "relative_intensity": 9, "raman_active": false, "kinetic_energy": "Se 60%, S 36%", "motion": "stretches Hf–Se"}, {"frequency_cm-1": 192, "symmetry": "Ag", "relative_intensity": null, "raman_active": true, "kinetic_energy": "Se 100%", "motion": "stretches Hf–Se"}, {"frequency_cm-1": 253, "symmetry": "B2u (∥ b)", "relative_intensity": 26, "raman_active": false, "kinetic_energy": "Se 78%", "motion": "stretches Hf–Se"}, {"frequency_cm-1": 344, "symmetry": "B3u (∥ a)", "relative_intensity": 100, "raman_active": false, "kinetic_energy": "S 92%", "motion": "stretches Hf–S"}]}, "structure": {"cell": {"a": 4.93, "b": 5.135, "c": 16.386}, "sites": [["Ba", "4i", 0, 0, 0.3592], ["Hf", "2a", 0, 0, 0], ["Se", "2d", 0.5, 0, 0.5], ["Se", "4i", 0, 0, 0.1641], ["S", "2b", 0, 0.5, 0.5]], "relaxed_in": "r²SCAN+rVV10", "starting_structure": "a calculated one from the Alexandria database"}, "ground_state": {"method": "r²SCAN+rVV10", "program": "dft", "energy_above_hull_meV_per_atom": 24, "magnetic_order": "none"}, "notes_on_the_results": {"notes": ["The Born charges, as means over directions and each element's atoms, are 2.72 for Ba, 6.87 for Hf, −2.96 for Se and −3.42 for S. A line's dipole needn't follow from the mean Born charges, since their principal values run from 5.18 to 7.87 for Hf, from −5.73 to −1.59 for Se and from −6.43 to −1.56 for S.", "The remaining notes are on the crystal's structure and ground state.", "At its size, the gap in r²SCAN+rVV10 is typically 20 to 40% too narrow, by our tests, and can be under half the real one."]}, "run_times": {"this_property": ["r²SCAN+rVV10 finite-difference Γ-point phonons with their ground state (7 atoms, 144 k-points): 58 s on 16 vCPUs (AMD EPYC).", "r²SCAN DFPT permittivity and Born charges with their ground state (7 atoms, 144 k-points, 576-point k-mesh for the density and further k-points of its own for the field's response): 47 s on 16 vCPUs (AMD EPYC).", "Together these used 28 vCPU-minutes."]}}